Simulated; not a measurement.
{"formula": "LiCa3OsO6", "space_group": "R-3c", "property": "relaxed structure and ground state", "method": {"name": "vdW-DF2", "program": "VASP 6.6.1", "in_general": "The crystal is relaxed with density functional theory in VASP, a plane-wave PAW code, using vdW-DF2, a nonlocal van der Waals functional, with spin. DFT starts from a learned potential's guess (PET-MAD or PET-OMat) where that lies near the starting structure, and from the starting structure too where the guess goes far. A few collinear magnetic orders are tried wherever a moment survives, and the relaxation keeps the starting symmetry unless such an order lowers it. All this is at 0 K, for perfectly ordered crystals, without zero-point energy, spin–orbit coupling or a Hubbard U. VASP gives the energies, forces and stresses, and our own optimiser moves the atoms and the cell, with the stress corrected for the finite cutoff."}, "structure": {"cell": {"a": 9.496, "c": 10.969}, "sites": [["Li", "6a", 0, 0, 0.25], ["Ca", "18e", 0.3489, 0, 0.25], ["Os", "6b", 0, 0, 0], ["O", "36f", 0.0327, 0.1867, 0.3938]], "relaxed_in": "vdW-DF2", "starting_structure": "a measured one from the Crystallography Open Database", "before_relaxation": {"space_group": "R-3c", "cell": {"a": 9.274, "c": 10.78}, "sites": [["Li", "6a", 0, 0, 0.25], ["Ca", "18e", 0.3543, 0, 0.25], ["Os", "6b", 0, 0, 0], ["O", "36f", 0.0277, 0.1835, 0.3943]]}}, "values": {"volume_Å3_per_atom": 12.98, "density_g_per_cm3": 4.81, "formation_energy_eV_per_atom": -2.642, "band_gap_eV": 0.94, "least_direct_gap_eV": 0.94, "magnetic_order": "antiferromagnetic", "net_spin_moment_μB_per_formula_unit": 0.0, "largest_atomic_spin_moment_μB": 1.32}, "measured": ["Measured at 290 K: a = 9.274 Å and c = 10.780 Å (Shi et al., Journal of the American Chemical Society, 2010; COD 4102563). The relaxed volume is 6.7% larger. In the measured cell, the relaxed fractional coordinates put every atom within 0.05 Å of its measured place."], "notes_on_the_results": {"notes": ["Relaxed LiCa₃OsO₆: space group R-3c, 22 atoms in the primitive cell, 12.98 Å³ per atom, 4.81 g/cm³", "Neighbours: Li has 6 O at 2.28 Å [distorted LiO₆ trigonal prism]. Ca has 8 O (6 at 2.33 to 2.55 and 2 at 2.89 Å). Os has 6 O at 2.01 Å [OsO₆ octahedron]. O has 1 Os at 2.01 Å, 1 Li at 2.28 Å and 4 Ca (3 at 2.33 to 2.55 and 1 at 2.89 Å). The shortest Li–Os distance is 2.74 Å, Ca–Os 3.23 Å, Li–Ca 3.31 Å and Ca–Ca 3.59 Å.", "Formation energy: −2.642 eV per atom, from bcc Li (space group Im-3m), fcc Ca (space group Fm-3m), hcp Os (space group P6_3/mmc) and O₂ molecules.", "Magnetism: antiferromagnetic, with no net moment. Spins are opposed in all of the Os–Os pairs at 5.48 Å and in all at 5.78 Å. The spins form alternating (101) layers, 3.3 Å apart. The moments within atomic spheres, whose radii are about 0.4 of each atom's shortest bond and so grow with it, are Os ±1.32, O ±0.11 μB.", "This is the lowest state found from seven collinear starts. On the structure relaxed from parallel spins, rougher runs with fewer k-points give the states these energies in meV per Os, by the share of Os–Os pairs that are opposed: this order (all at 5.48 Å, all at 5.78 Å and none at 6.59 Å), −57; all at 5.48 Å, 1/3 at 5.78 Å and 2/3 at 6.59 Å, −39; half at 5.48 Å, half at 5.78 Å and all at 6.59 Å, −33; half at 5.48 Å, half at 5.78 Å and 1/3 at 6.59 Å, −32; parallel, 0. With the full k-points, and relaxed only where that promised a gain, this state lies 57 meV per Os below parallel spins. Relaxing this order promised next to no gain, so its structure is the one to which the parallel start relaxed. The list leaves out further states, from −23 up.", "Band gap (vdW-DF2): 0.94 eV, direct, at the zone-boundary point k = (0.5, 0, 0.5). Here k is in the reciprocal axes of the conventional cell."]}, "run_times": {"this_calculation": ["The learned potential PET-MAD, first guess at the structure, which DFT may not use (22 atoms): 15 s on 4 vCPUs (Intel Xeon).", "VASP, vdW-DF2 single point, 11 runs: from 36 s (22 atoms, 32 k-points, light settings) to 11 min (44 atoms, 16 k-points, spin-polarised, light settings) on 32 vCPUs, summing to 37 min.", "The learned potential PET-OMat, finite-difference Hessian to precondition DFT's relaxation (22 atoms): 14 s on 4 vCPUs (AMD EPYC).", "VASP, vdW-DF2 relaxation (22 atoms, 54 k-points, spin-polarised, 4 steps): 6.2 min on 32 vCPUs (AMD EPYC).", "VASP, vdW-DF2 single point with band energies (22 atoms, 108 k-points, bands at 250 k-points, spin-polarised): 20 min on 32 vCPUs (AMD EPYC).", "Together these used 34 vCPU-hours."]}}